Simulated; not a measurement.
{"formula": "HgSe", "space_group": "Pm-3n", "property": "electric field gradients and quadrupole couplings", "method": {"name": "r²SCAN+rVV10", "program": "dft", "known_error": "These runs use's own PAW data, which differ from the ground state's."}, "notes": ["The gradients are for atoms at rest. Vzz is the tensor's principal value of largest size. A coupling is the size of eQVzz/h, for the isotope's tabulated quadrupole moment Q (Stone, IAEA, INDC(NDS)-0833, 2021).", "Spin–orbit coupling is left out, which can move the gradients at and beside Hg. In our tests it moved some heavy elements' by next to nothing, and Bi's in Bi₂Se₃ by over half.", "We haven't compared a gradient at Hg with measurement, so the known error doesn't cover it."], "caution": "Some of these results are doubtful; see the notes after them.", "structure": {"cell": {"a": 7.574}, "sites": [["Hg", "6c", 0.25, 0, 0.5], ["Se", "6d", 0.25, 0.5, 0]], "relaxed_in": "r²SCAN+rVV10", "starting_structure": "a calculated one from the Alexandria database"}, "values": {"sites": {"Hg": {"Vzz_1e21_V_per_m2": -13.6, "asymmetry": 0.0, "Vzz_axis": "along ⟨100⟩", "isotope": "201Hg", "quadrupole_coupling_size_MHz": 127, "highest_NQR_line_MHz": 63.7}, "Se": {"Vzz_1e21_V_per_m2": 6.75, "asymmetry": 0.0}}}, "ground_state": {"method": "r²SCAN+rVV10", "program": "dft", "energy_above_hull_meV_per_atom": 151, "magnetic_order": "none"}, "notes_on_the_results": {"notes": ["Among the atoms of Hg, Vzz lies along 3 different directions.", "At Se, a coarser mesh of k-points may change the gradient by up to a quarter, or by 0.04 × 10²¹ V/m² where it is small.", "The remaining notes are on the crystal's structure and ground state.", "The crystal lies 151 meV per atom above another structure of this formula, one from the Materials Project in space group P3_221.", "Another structure of this formula, a measured one (COD 9000047) in space group F-43m, lies 127 meV per atom below the crystal.", "The ground state's bands, in r²SCAN+rVV10, touch or overlap only slightly, and that functional can close a real gap."]}, "run_times": {"this_property": ["r²SCAN+rVV10 single point with electric field gradients (12 atoms, 500 k-points): 91 s on 4 vCPUs (Intel Xeon).", "r²SCAN+rVV10 single point with electric field gradients on a coarser k-mesh as a check (12 atoms, 256 k-points): 52 s on 4 vCPUs (Intel Xeon).", "Together these used 9.5 vCPU-minutes."]}}